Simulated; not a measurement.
{"formula": "CaNiIn", "space_group": "Pnma", "property": "relaxed structure and formation energy", "method": {"name": "r²SCAN", "program": "dft", "known_error": "On alloys and other crystals with few anions or none in our tests, it missed measured formation enthalpies by 0.05 eV per atom and volumes by 1.5% on average. Its competing phases and elements may have used any of our builds. Put on one zero, their energies agreed within 0.13 meV per atom in nine of ten, but about one magnetic run in fifty ended in another state."}, "notes": ["DFT took every step of the relaxation. No distortion of lower symmetry was looked for, except any that an order of spins or orbitals brings, so the crystal may be unstable against one.", "The hull is built from a list of measured and predicted phases of these elements, in the same method. Most of those were relaxed by a learned potential and then loosely by DFT, which in a few left the potential's cell as it was.", "In our tests the cohesive energies of 22 transition metals missed by 0.4 eV per atom on average, and a compound carries its elements' errors in proportion.", "The states at the Fermi level are averaged over about 0.1 eV.", "The formation energy is relative to fcc Ca, ferromagnetic fcc Ni and tetragonal In."], "caution": "Some of these results are doubtful; see the notes after them.", "structure": {"cell": {"a": 7.621, "b": 4.691, "c": 7.116}, "sites": [["Ca", "4c", 0.0249, 0.25, 0.19], ["Ni", "4c", 0.3497, 0.25, 0.9321], ["In", "4c", 0.189, 0.25, 0.6085]], "relaxed_in": "r²SCAN", "before_relaxation": {"source": "a calculated one from the Open Quantum Materials Database", "space_group": "Pnma", "cell": {"a": 7.536, "b": 4.682, "c": 7.291}, "sites": [["Ca", "4c", 0.0151, 0.25, 0.1948], ["Ni", "4c", 0.3447, 0.25, 0.9308], ["In", "4c", 0.195, 0.25, 0.6038]]}}, "values": {"formation_energy_eV_per_atom": -0.332, "energy_above_hull_meV_per_atom": 58, "cohesive_energy_eV_per_atom": 3.38, "band_gap_eV": 0.0, "states_at_fermi_level_per_eV_per_atom": 0.54, "unenhanced_sommerfeld_coefficient_mJ_per_K2_per_mol_of_atoms": 1.27, "density_g_per_cm3": 5.58, "volume_Å3_per_atom": 21.2, "magnetic_order": "none", "dimensions_of_bonding": 3, "is_polar": false, "nearest_neighbours_Å": {"Ni–In": 2.6, "Ca–Ni": 3.0}, "neighbours": {"Ca": "4 Ni (1 at 3.00, 2 at 3.06 and 1 at 3.08 Å), 6 In at 3.20 to 3.33 Å and 2 Ca at 3.60 Å", "Ni": "4 In (1 at 2.60, 1 at 2.61 and 2 at 2.68 Å) and 4 Ca (1 at 3.00, 2 at 3.06 and 1 at 3.08 Å)", "In": "4 Ni (1 at 2.60, 1 at 2.61 and 2 at 2.68 Å) and 6 Ca at 3.20 to 3.33 Å"}, "shortest_distances_of_other_pairs_Å": {"Ni–Ni": 3.42}, "lowest_mixture_of_other_formulas": [{"formula": "CaIn", "space_group": "I4/mmm", "share_of_atoms": 0.667, "formation_energy_eV_per_atom": -0.586, "structure_is_from": "the Materials Project"}, {"formula": "Ni", "share_of_atoms": 0.333}], "energy_above_that_mixture_meV_per_atom": 58, "lower_form_from_a_second_start": {"space_group": "Pnma", "cell": {"a": 7.17, "b": 4.321, "c": 8.078}, "sites": [["Ca", "4c", 0.0279, 0.25, 0.1772], ["Ni", "4c", 0.2811, 0.25, 0.8752], ["In", "4c", 0.1502, 0.25, 0.5637]]}}, "notes_on_the_results": {"notes": ["Started from a learned potential's guess instead, DFT relaxes the crystal into another form, with space group Pnma and 20.86 Å³ per atom, which is 12 meV per atom lower.", "Neighbours in that form: Ca has 5 Ni (2 at 3.02, 1 at 3.04 and 2 at 3.12 Å), 6 In at 3.24 to 3.33 Å and 2 Ca at 3.61 Å. Ni has 4 In at 2.69 Å and 5 Ca (2 at 3.02, 1 at 3.04 and 2 at 3.12 Å). In has 4 Ni at 2.69 Å, 2 In at 3.22 Å and 6 Ca at 3.24 to 3.33 Å [distorted cuboctahedron].", "The other values and the later notes are of the crystal, and not of that form.", "Another structure of this formula, one built by analogy with a form of CaPdIn, in space group Pnma too but with its atoms arranged differently, lies 11 meV per atom below the crystal. That structure has a formation energy of −0.343 eV per atom and 20.9 Å³ per atom, and is listed with 12 atoms in its primitive cell. On its own mesh of k-points, that structure's gap is zero in r²SCAN.", "No lower state came from starting with parallel or opposed spins."]}, "run_times": {"relaxation_and_ground_state": ["The learned potential PET-OMat, first guess at the structure, which DFT may not use (12 atoms): 9 s on 4 vCPUs (Intel Xeon).", "r²SCAN single point, 15 runs (12 atoms): from 15 s (144 k-points, light settings) to 57 s (128 k-points, spin-polarised, light settings) on 4 vCPUs (Intel Xeon), summing to 9.3 min.", "r²SCAN single point, 8 runs: from 10 s (24 atoms, 72 k-points, spin-polarised, light settings) to 36 s (24 atoms, 64 k-points, spin-polarised, light settings) on 16 vCPUs, summing to 2.9 min.", "r²SCAN relaxation, 2 runs (12 atoms): 6 s (144 k-points, 4 steps) and 16 s (160 k-points, 5 steps) on 16 vCPUs.", "r²SCAN relaxation (12 atoms, 60 k-points, 4 steps): 30 s on 4 vCPUs (Intel Xeon).", "r²SCAN single point with band energies (12 atoms, 200 k-points, bands at 176 k-points): 35 s on 16 vCPUs (Intel Xeon).", "Together these used 1.7 vCPU-hours."]}}